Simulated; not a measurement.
{"formula": "CsAs", "space_group": "P-62m", "property": "Bader charges", "method": {"name": "r²SCAN+rVV10, with Bader's analysis of the density", "program": "our DFT code", "known_error": "In our tests on over 100 crystals, our DFT code's and VASP's mean charges of an element differed by 0.01 e in the median, and by about 0.3 e at most, in perchlorates, where our DFT code's match a calculation with all the electrons."}, "notes": ["A Bader charge is not an oxidation state: in a salt it's usually smaller, and in an alloy it also counts how the atoms share the space.", "Our own script averages the atoms' charges, and gives any maximum of the density on a bond between two like atoms of a non-metal or metalloid to those atoms.", "The remaining notes are on the crystal's structure and ground state.", "A real form can lie above another if it is made at high pressure or temperature. DFT can also misrank two forms, as r²SCAN puts rutile above anatase, and hcp Co above bcc."], "caution": "The crystal's structure or ground state is in some doubt; see the notes after the results.", "values": {"mean_charges_e": {"Cs": 0.7, "As": -0.7}, "mean_basin_volumes_Å3": {"Cs": 37.5, "As": 36.7}}, "structure": {"cell": {"a": 12.114, "c": 10.5}, "sites": [["Cs", "2e", 0, 0, 0.1782], ["Cs", "4h", "1/3", "2/3", 0.1784], ["Cs", "6i", 0.3015, 0, 0.2683], ["Cs", "6i", 0.6291, 0, 0.316], ["As", "3f", 0.5337, 0, 0], ["As", "3g", 0.8834, 0, 0.5], ["As", "6j", 0.1176, 0.7695, 0], ["As", "6k", 0.2236, 0.5435, 0.5]], "relaxed_in": "r²SCAN+rVV10", "starting_structure": "a measured one from the Crystallography Open Database"}, "ground_state": {"method": "r²SCAN+rVV10", "program": "our DFT code", "energy_above_hull_meV_per_atom": 24, "magnetic_order": "none"}, "notes_on_the_results": {"notes": ["The remaining notes are on the crystal's structure and ground state.", "The crystal lies 24 meV per atom above another structure of this formula, one built by analogy with a form of CsSb, in space group P2_1/c.", "At its size, the gap in r²SCAN+rVV10 is typically 20 to 40% too narrow, by our tests, and can be under half the real one."]}, "run_times": {"this_property": ["Our DFT code, r²SCAN+rVV10 single point with Bader charges (36 atoms, 36 k-points): 56 s on 16 vCPUs (AMD EPYC)."]}}